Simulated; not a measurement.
{"step": "SiSiSi* → Si2* + Si*", "face": "Mo(321)", "about": "Part of a survey of atoms and small clusters of C, B, Si and P, some with N or O, which a precursor or co-reactant might leave in the thermal atomic layer deposition of Mo on itself. The slab was cut from the crystal at rev-vdW-DF2's lattice (a = 3.149 Å), and is 8.2 Å thick, with its lowest 45% of atoms held. It has narrow (110) terraces, between close-packed steps. In rev-vdW-DF2's tests of this slab with Cl, CO and an adatom, a finer k-mesh than the energies' moved an energy of adsorption by up to 0.02 eV (0.9%), a wider cell (where the site was the same) by 0.010 eV (0.5%), and more held layers by 0.007 eV (0.4%), where the percentages are of those energies' mean size.", "method": "Plane-wave PAW DFT in our DFT code. rev-vdW-DF2 made the structures and vibrations, from starts that learned potentials proposed, and r²SCAN+rVV10, optB88-vdW and RPBE are single points on those structures. optB88-vdW is close kin to rev-vdW-DF2, so their agreement shows little, and RPBE has no dispersion, so it binds large fragments too weakly. A star marks what is adsorbed. Each fragment is alone in its cell on a clean face, where a film that grows is crowded and rough. Energies are electronic, with no zero-point energy unless they say so. The slab is Mo66, with its lowest 30 atoms held, in a cell of 1.11 nm² by 22.5 Å, with a dipole correction. Its k-mesh is 2×2 shifted for structures and 3×3 for energies, which are extrapolated from a Gaussian smearing of 0.2 eV. Each energy had a search for lower electronic states. rev-vdW-DF2's also tested for a magnet, and the other methods have spin only where it found one. Wavenumbers are with the slab held still, so by the reduced mass the stretch of a bond to one of its atoms is too low, by up to about half where that atom is much the lighter. Reactants and products are each at their lowest found, and apart, from runs that aren't among those timed here. Atoms count as bonded within 1.22 times the sum of their covalent radii plus 0.1 Å, and hollows of different stacking aren't told apart.", "search": "The learned potential PET-MAD began 18 scans and 40 guesses with the bonds half made, and refined the lowest, which it also tried at 24 other places. Another learned potential climbed from 32 copies of the lowest tops. DFT tried 1 of the lowest paths, and a lower one may exist. Moves between sites and conformers are taken to be faster than the step. One calculator jumped between all these structures, which is the likely cause of any warning on its trajectory's energy.", "known_errors": ["Against 15 barriers of small molecules on Ru, Rh, Ir and NiAl, derived from measurements (three are those of functionals that match molecular beams, one of them RPBE), the mean absolute error was 0.41 eV (46% of the mean size) in rev-vdW-DF2, 0.50 (55%) in r²SCAN+rVV10, 0.35 (39%) in optB88-vdW and 0.16 (18%) in RPBE. On average rev-vdW-DF2 put the 7 from the gas 0.56 eV (77%) too low, the 5 splittings on the surface 0.29 eV (31%) too low and the 3 recombinations 0.28 eV (22%) too high. In rev-vdW-DF2, 29 differences between them of over 0.2 eV (0.87 on average) were 58% off, and 86% had the right sign. So rev-vdW-DF2 missed our pass mark (0.2 eV and 25%, with differences under 50% off and 85% right in sign). RPBE met it. Trends between faces are barely tested. No measured case had a halogen, a precursor or a large ligand, or was on Mo or a silicide.", "No measured case had B, Si, P, a bare cluster or a C–C scission, and the error in an energy of formation grows with each atom.", "A random 162 steps were searched again on PET-MAD alone, about three times as hard and from another seed. In rev-vdW-DF2 its top was over 0.1 eV lower (about 14% of a typical barrier) in 24, and that much higher in 11. Only 10 of the lower ones were converged saddles that lead to the products, and those were at most 0.5 eV lower.", "As a test of the program alone, VASP made r²SCAN+rVV10 single points on the same structures for 1099 steps of smaller fragments without spin. Its barriers differed from our DFT code's by a mean 0.004 eV (0.6% of their mean size), and by at most 0.03."], "outcome": "The top is a saddle that was converged on DFT's forces, with a negative curvature along its mode. DFT relaxations from its two sides gave the structures before and after it. Those could stop at 0.05 eV/Å, so either may be a shelf and no true minimum.", "top_above_the_reactants_eV": {"rev-vdW-DF2": 0.38, "r²SCAN+rVV10": 0.47, "optB88-vdW": 0.33, "RPBE": 0.39, "range": "0.14 eV, 36% of their mean size (0.14 eV without RPBE)"}, "reaction_energy_eV": {"rev-vdW-DF2": -0.11, "r²SCAN+rVV10": -0.11, "optB88-vdW": -0.15, "RPBE": -0.1, "range": "0.05 eV, 43% of their mean size (0.04 eV without RPBE)", "signs": "agree"}, "rates": {"about": "By transition-state theory, at kT/h over the highest in free energy of the top and the two sides, with no tunnelling, diffusion or count of equivalent paths. Where two fragments meet, a constant is per site, and is to be multiplied by both coverages. The adsorbate's atoms vibrate harmonically on a rigid slab, with imaginary modes and those under 50 cm⁻¹ raised to that, which understates the entropy of what is loosely bound.", "°C": [200, 300, 400], "forward": {"rev-vdW-DF2_zero_point_change_to_the_top_eV": -0.01, "rev-vdW-DF2_prefactor_over_the_top_at_300_°C_per_s": "4.0e+12", "log10_rate_constant_per_s": {"rev-vdW-DF2": [8.7, 9.4, 9.9], "r²SCAN+rVV10": [7.7, 8.6, 9.2], "optB88-vdW": [9.2, 9.8, 10.2], "RPBE": [8.5, 9.3, 9.8], "range": [1.5, 1.2, 1.0], "range_without_RPBE": [1.5, 1.2, 1.0]}}, "backward": {"rev-vdW-DF2_zero_point_change_to_the_top_eV": -0.01, "rev-vdW-DF2_prefactor_over_the_top_at_300_°C_per_s": "4.8e+12", "log10_rate_constant_per_s": {"rev-vdW-DF2": [7.5, 8.5, 9.1], "r²SCAN+rVV10": [6.7, 7.8, 8.5], "optB88-vdW": [7.8, 8.6, 9.2], "RPBE": [7.6, 8.5, 9.2], "range": [1.1, 0.8, 0.7], "range_without_RPBE": [1.1, 0.8, 0.7]}}}, "in_rev-vdW-DF2": {"apart": {"SiSiSi*": "Si to 6 Mo (×3)", "Si*": "Si to 6 Mo", "Si2*": "Si to 6 Mo (×2)"}, "along_the_path": {"before": {"eV_against_the_top_on_the_structures_mesh": -0.42, "parting_Si2–Si3_Å": 2.62, "bonded": "Si to 6 Mo (×3)"}, "top": {"eV_against_the_top_on_the_structures_mesh": 0.0, "parting_Si2–Si3_Å": 3.84, "bonded": "Si to 6 Mo (×2); Si to 4 Mo"}, "after": {"eV_against_the_top_on_the_structures_mesh": -0.52, "parting_Si2–Si3_Å": 5.42, "bonded": "Si to 6 Mo (×3)"}}, "at_the_top": {"bonds_to_the_slab_Å": {"Si1–Mo(s)": [2.52, 2.61, 2.66, 2.9, 2.93, 2.97], "Si2–Mo(s)": [2.53, 2.58, 2.62, 2.9, 2.94, 3.01], "Si3–Mo(s)": [2.52, 2.53, 2.57, 3.2]}, "own_bonds_Å": {"Si1–Si2": 2.74}, "bader_charge_e": -1.04, "bader_charges_e": {"Si1": -0.34, "Si2": -0.39, "Si3": -0.31}, "work_function_eV": {"clean": 4.45, "with_it": 4.73}, "d_band_centre_of_the_bonded_atoms_when_clean_eV": -0.2, "largest_move_of_a_slab_atom_Å": 0.17, "wavenumbers_cm-1": "90i 129 151 224 247 257 276 281 297", "structure_Å": "Si1 0.00 0.00 0.73; Si2 -2.02 1.85 0.73; Si3 -4.82 4.48 0.86; Mo(s) 1.11 -1.64 -1.40; Mo(s) -0.96 0.24 -1.58; Mo(s) 0.05 2.59 -0.63; Mo(s) 2.08 0.77 -0.65; Mo(s) -2.85 -0.54 0.07; Mo(s) -0.89 -2.41 0.06; Mo(s) -2.95 2.10 -1.61; Mo(s) -1.98 4.42 -0.62; Mo(s) -4.83 1.37 0.05; Mo(s) -4.92 3.95 -1.60; Mo(s) -3.92 6.30 -0.65; Mo(s) -6.87 3.16 0.06"}}, "doubts": ["Some of these results are doubtful; see the notes after them."], "notes_on_the_results": {"doubts": ["SiSiSi* has Si and Si 2.88 Å apart, well beyond a single bond, so they're neighbours with at most a weak bond, and parting them may be no more than a hop.", "Si2* has Si and Si 2.65 Å apart, well beyond a single bond, so they're neighbours with at most a weak bond, and parting them may be no more than a hop."]}, "run_times": ["a search for a fragment's poses with the learned potential PET-MAD (69 atoms): 334 s on 16 vCPUs (Intel Xeon).", "a search for a step's saddles with the learned potential PET-MAD (69 atoms): 253 s on 16 vCPUs (AMD EPYC).", "rev-vdW-DF2 search for a saddle and its ends in our DFT code, with the learned potential PET-MAD choosing the steps (69 atoms): 441 s on 16 vCPUs (Intel Xeon).", "rev-vdW-DF2 relaxation of a slab in our DFT code (66 atoms): 29 s on 16 vCPUs (AMD EPYC).", "rev-vdW-DF2 single point on a slab in our DFT code, with a search for lower electronic states, 3 runs (66 to 69 atoms): 15 to 490 s each on 16 vCPUs (AMD EPYC, Intel Xeon).", "r²SCAN+rVV10 single point on a slab in our DFT code, with a search for lower electronic states, 2 runs (66 to 69 atoms): 109 to 126 s each on 16 vCPUs (AMD EPYC).", "optB88-vdW single point on a slab in our DFT code, with a search for lower electronic states, 2 runs (66 to 69 atoms): 31 to 189 s each on 16 vCPUs (AMD EPYC, Intel Xeon).", "RPBE single point on a slab in our DFT code, with a search for lower electronic states, 2 runs (66 to 69 atoms): 29 to 35 s each on 16 vCPUs (AMD EPYC).", "searches for saddles and their ends with a learned potential, and not DFT (69 atoms): 16 s on one shared H100.", "rev-vdW-DF2 force constants of an adsorbate by finite differences in our DFT code (69 atoms): 217 s on 16 vCPUs (AMD EPYC)."]}